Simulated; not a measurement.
{"formula": "BaNi2Rh", "space_group": "R3m", "property": "magnetic ordering temperature, exchange couplings and magnons", "method": {"name": "r²SCAN linear response, with a classical Monte Carlo", "program": "The DFT code and UppASD 6.0.2"}, "notes": ["The spins are turned slightly, with all the electrons free to relax, and the energy is mapped on E = −Σ J e·e over pairs of unit vectors, so a positive J favours parallel spins.", "The Curie–Weiss temperature is much rougher than an ordering temperature, and can have the wrong sign where couplings compete.", "A coupling's neighbours are the number of such pairs that an atom of its first site has, on average.", "An element's sites are numbered as they come in the structure."], "caution": "Some of these results are doubtful; see the notes after them.", "values": {"neel_temperature_K": 303, "mean_field_temperature_K": 460, "curie_weiss_temperature_K": 407, "model_keeps_the_order": true, "magnon_bandwidth_meV": 881, "fastest_magnon_speed_km_per_s": 23, "mean_spins_with_what_they_induce_μB": {"Ni1": 0.51, "Ni2": 0.52, "Rh": 0.42}, "chief_couplings": [{"pair": "Ni1–Ni2", "distance_Å": 2.44, "neighbours": 3, "spins": "parallel", "J_meV": 3.2}, {"pair": "Ni1–Ni2", "distance_Å": 4.87, "neighbours": 3, "spins": "parallel", "J_meV": 3.0}, {"pair": "Ni2–Rh", "distance_Å": 2.45, "neighbours": 3, "spins": "parallel", "J_meV": 21.7}, {"pair": "Ni2–Rh", "distance_Å": 4.87, "neighbours": 3, "spins": "parallel", "J_meV": 2.0}, {"pair": "Ni1–Rh", "distance_Å": 2.47, "neighbours": 3, "spins": "parallel", "J_meV": 20.2}, {"pair": "Ni1–Ni1", "distance_Å": 4.21, "neighbours": 6, "spins": "parallel", "J_meV": 1.8}, {"pair": "Rh–Rh", "distance_Å": 4.21, "neighbours": 6, "spins": "parallel", "J_meV": 1.8}, {"pair": "Ni2–Ni2", "distance_Å": 7.3, "neighbours": 6, "spins": "parallel", "J_meV": 2.6}, {"pair": "Ni2–Ni2", "distance_Å": 7.3, "neighbours": 6, "spins": "opposed", "J_meV": -0.2}]}, "structure": {"cell": {"a": 4.215, "c": 16.351}, "sites": [["Ba", "3a", 0, 0, 0], ["Ni", "3a", 0, 0, 0.1787], ["Ni", "3a", 0, 0, 0.5008], ["Rh", "3a", 0, 0, 0.8192]], "relaxed_in": "r²SCAN", "starting_structure": "a calculated one from the Alexandria database"}, "ground_state": {"method": "r²SCAN", "program": "dft", "energy_above_hull_meV_per_atom": 58, "magnetic_order": "antiferromagnetic", "kind_of_order_is_decided_in_this_method": false}, "notes_on_the_results": {"notes": ["In this calculation it is a metal.", "All of one atom's couplings add up to: Ni1 +92.8, Ni2 +107, Rh +147 meV. In such a sum each counts as positive where it favours this order. The model fades them out between 12 and 24 Å, and each sum is of the faded ones, though the chief couplings are given whole. In the model, parallel spins lie 2.8 meV per spin above this order, with the structure held.", "In the model this order is stable against every small turn, so no spiral, canting or other order lies lower. But the DFT code, with all the couplings that its k-mesh gives and none faded out, warned that the order is unstable. So it is doubtful that the order holds, though the model keeps it.", "In one direction its order has next to no stiffness, since its layers or chains are hardly coupled or since couplings cancel, and a lone layer or chain of such spins never quite orders. So the Monte Carlo's figure is only an estimate: the temperature at which the order spreads across the finite sample that was simulated, or across one of its layers. Whether and where the real crystal orders would depend on its anisotropy and on quantum fluctuations, which are left out.", "The magnons are from linear spin-wave theory without anisotropy. The long waves' speed in the slowest direction couldn't be settled. The higher magnons would be broadened by the electrons' spin flips. The model holds these small moments at a fixed size, so its magnons may be far off.", "The response is on a k-mesh of 675 points, with a smearing of 0.1 eV.", "Moments this small change their size as they turn, which the model leaves out, so the temperatures may be wrong by a factor of two or more.", "A metal's distant couplings converge slowly. In our test on 142 metals of up to 16 atoms, by the force theorem, a k-mesh 1.5 times as fine, with the couplings faded out by 36 Å, changed the mean-field temperature by a median 1%. It changed those stiffnesses and magnon speeds that we would give as values by a median 3%, and one in ten by over 14%, and it reversed the order's stability against small turns in 9 of the metals.", "The remaining notes are on the crystal's structure and ground state.", "Another structure of this formula, one from Alexandria in space group R-3m, lies 12 meV per atom below the crystal.", "The magnetic order is undecided, since the lowest states are too close to rank with confidence. DFT often gives a metal weak moments that the real one lacks, so this one's may not be real."]}, "run_times": {"this_property": ["r²SCAN single point (8 atoms, 100 k-points, spin-polarised, light settings): 11 s on 4 vCPUs (Intel Xeon).", "r²SCAN single point with exchange couplings (8 atoms, 675 k-points, spin-polarised): 10 min on 16 vCPUs (Intel Xeon).", "UppASD, classical Heisenberg Monte Carlo temperature scan with the model's ground state and spin waves (6 spins and 6,312 couplings per cell, supercells of some thousands of spins): 13 min on 4 vCPUs (AMD EPYC).", "Together these used 3.6 vCPU-hours."]}}